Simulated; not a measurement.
{"formula": "YPd2Zn2", "space_group": "P2_1/m", "property": "Bader charges", "method": {"name": "r²SCAN, with Bader's analysis of the density", "program": "our DFT code", "known_error": "In our tests on over 100 crystals, our DFT code's and VASP's mean charges of an element differed by 0.01 e in the median, and by about 0.3 e at most, in perchlorates, where our DFT code's match a calculation with all the electrons."}, "notes": ["A Bader charge is not an oxidation state: in a salt it's usually smaller, and in an alloy it also counts how the atoms share the space.", "Our own script averages the atoms' charges, and gives any maximum of the density on a bond between two like atoms of a non-metal or metalloid to those atoms.", "Electrons between the atoms, as in an electride, count as an atom's unless the density has a maximum there."], "values": {"mean_charges_e": {"Y": 1.77, "Pd": -0.96, "Zn": 0.08}, "mean_basin_volumes_Å3": {"Y": 15.2, "Pd": 21.3, "Zn": 15.4}}, "structure": {"cell": {"a": 4.822, "b": 4.535, "c": 8.209, "beta": 98.92}, "sites": [["Y", "2e", 0.2156, 0.25, 0.265], ["Pd", "2e", 0.1188, 0.25, 0.9028], ["Pd", "2e", 0.7982, 0.25, 0.5105], ["Zn", "2e", 0.3288, 0.25, 0.6414], ["Zn", "2e", 0.6446, 0.25, 0.9923]], "relaxed_in": "r²SCAN", "starting_structure": "a calculated one from the Alexandria database"}, "ground_state": {"method": "r²SCAN", "program": "our DFT code", "energy_above_hull_meV_per_atom": 73, "magnetic_order": "none"}, "run_times": {"this_property": ["Our DFT code, r²SCAN single point with Bader charges (10 atoms, 480 k-points): 17 s on 16 vCPUs (AMD EPYC)."]}}